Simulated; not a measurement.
{"formula": "Zn3WN4", "space_group": "Pmn2_1", "property": "spin–orbit splittings at the band edges", "method": {"name": "r²SCAN with spin–orbit coupling", "program": "dft", "known_error": "In our tests on 11 semiconductors with no atom heavier than tellurium, r²SCAN's split-off energies were typically 5% under the measured ones (in Carrier and Wei, arXiv:cond-mat/0403409), while its gaps are usually too narrow, and its spin splittings have had only one test against measurement (Sakano et al., arXiv:1205.3005)."}, "notes": ["The bands, and so the gap, were made self-consistent with spin–orbit coupling, with no atom moved.", "Coordinates of k are in the reciprocal axes of the conventional cell.", "The remaining notes are on the crystal's structure and ground state.", "The gap in r²SCAN is typically 20 to 30% too narrow, by our tests."], "structure": {"cell": {"a": 6.514, "b": 5.635, "c": 5.308}, "sites": [["Zn", "2a", 0, 0.1676, 0], ["Zn", "4b", 0.2486, 0.3324, 0.4992], ["W", "2a", 0, 0.83, 0.4999], ["N", "2a", 0, 0.1433, 0.6162], ["N", "2a", 0, 0.8292, 0.1496], ["N", "4b", 0.2366, 0.6735, 0.6158]], "relaxed_in": "r²SCAN", "starting_structure": "a calculated one from the Materials Project"}, "values": {"r²SCAN_gap_without_the_coupling_eV": 2.99, "r²SCAN_gap_with_the_coupling_eV": 2.99, "valence_top_at": "near k = (0.01, 0.5, 0)", "conduction_bottom_at": "Γ", "valence_spin_splitting_meV": 1, "valence_spin_splitting_coefficient_α_eV_Å": "under 0.05", "conduction_spin_splitting_meV": 0, "conduction_spin_splitting_coefficient_α_eV_Å": 0.06}, "measured": ["Measured: band gap 4.0 eV (powder, diffuse reflectance)."], "ground_state": {"method": "r²SCAN", "program": "dft", "energy_above_hull_meV_per_atom": 0, "magnetic_order": "none"}, "notes_on_the_results": {"notes": ["Without the coupling, neither edge is a threefold level that lies clear of the other bands, so no split-off energy is given.", "Spins at the valence edge: the band's two branches lie within 1 meV of each other. Near the zone-boundary point k = (0, 0.5, 0) they have no splitting that is linear in k, or one with a coefficient under 0.05 eV Å.", "Spins at the conduction edge: the band's two branches lie within 1 meV of each other. Near Γ they part by 2αk, with a linear coefficient α of 0.06 eV Å across [0 0 1] and next to nothing along it. The spins turn the opposite way to k as k goes round the point, in Dresselhaus's pattern. Their component along any one axis makes up at most 70% of their squared length, with each direction of k weighted by its splitting squared."]}, "run_times": {"this_property": ["r²SCAN+SOC single point with band energies (16 atoms, 48 k-points, with a search for the band edges): 4.1 min on 16 vCPUs (AMD EPYC)."]}}